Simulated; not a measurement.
{"formula": "Ag3AsSe4", "space_group": "Pmn2_1", "property": "point defect", "of": {"defect": "F on Se's site", "site": ["Se", "2a", 0, 0.8132, 0.0466]}, "method": {"name": "r²SCAN+rVV10 supercell at one k-point, searched from several starting structures in PBEsol, corrected for its size, and set against HSE06's band edges", "program": "VASP 6.6.1, with our DFT code for the band edges and the permittivity, and pydefect 0.10.1 for the correction"}, "notes": ["Charges from +1 to −1 were calculated, in a supercell of 48 atoms whose images lie 10.0 Å apart. There, at one mean-value k-point, away from Γ, VASP relaxed 13 defect structures with PBEsol, and then, with r²SCAN+rVV10, the best at each charge that the defect held. A relaxation stops, often at its first step in the second functional, once it is predicted to gain under 4 meV more in the first or 8 meV in the second, and that gain is counted. One that runs out of steps may have up to 50 meV left. The size correction (after Kumagai and Oba) uses a static permittivity of 11.7 to 12.9 by axis, from our DFT code's perturbation theory with r²SCAN. That functional gives this crystal a direct gap of only 0.43 eV, so the permittivity is a rough one, from a coarse k-mesh that avoids the points of high symmetry. Of two sites it is on the one that is lowest at a charge of +1, by 0.03 eV in PBEsol. Its other charges were started only there, and on another site its levels may differ.", "Only the nearest neighbours are listed, so longer bonds may be left out.", "The remaining notes are on the crystal's structure and ground state.", "r²SCAN+rVV10 puts Cu's and Ag's filled d levels too high, so such a compound's gap is typically 0.6 to 1.1 eV too narrow, and can close."], "caution": "Some of these results are doubtful; see the notes after them.", "values": {"stable_charges": null, "transition_levels": null, "formation_energy_with_fermi_level_at_valence_band_top_eV": null, "formation_energy_with_fermi_level_in_mid_gap_eV": null}, "structure": {"cell": {"a": 7.97, "b": 7.409, "c": 6.664}, "sites": [["Ag", "2a", 0, 0.1627, 0], ["Ag", "4b", 0.2001, 0.2792, 0.3701], ["As", "2a", 0, 0.7996, 0.3993], ["Se", "2a", 0, 0.0755, 0.5756], ["Se", "2a", 0, 0.8132, 0.0466], ["Se", "4b", 0.2354, 0.6292, 0.4978]], "relaxed_in": "r²SCAN+rVV10", "starting_structure": "a guess, made by putting other elements into another crystal's structure, and relaxing or resizing it with learned potentials"}, "ground_state": {"method": "r²SCAN+rVV10", "program": "our DFT code", "energy_above_hull_meV_per_atom": 39, "magnetic_order": "none"}, "notes_on_the_results": {"notes": ["The band edges are HSE06's, by our DFT code, 0.9 eV apart. Aligned by the mean electrostatic potential, HSE06's valence-band top lies 0.37 eV below r²SCAN+rVV10's, and its conduction-band bottom 0.25 eV above r²SCAN+rVV10's, whose gap is 0.31 eV with the supercell's settings. Unless it is said below, a deep level stays put while those edges move, so its depth changes by that edge's shift.", "The defect's levels aren't settled, since at a charge of 0 the whole cell rearranged. Started from the same rearrangement, the perfect supercell gains nothing that matters in PBEsol, so the rearrangement is the defect's own, and reaches too far for this cell.", "The study goes on without counting those runs of the defect, so none of the numbers below is settled. That leaves no calculated state at a charge of 0, though one there may be stable. It may lie far lower, so any formation energy below may be far too high, and any charge beyond those that were calculated is a guess. As the Fermi level rises through the gap, the defect's charge goes from +1 to −1. (+1/−1) isn't settled: at a charge of 0, a state that holds its hole may be missing. Whatever that state's energy, the charges +1 and −1 cross 0.40 eV above the valence-band top and 0.53 eV below the conduction-band bottom, so the acceptor level is at least that deep. The charge of +1 may not be stable at all, since the state at a charge of 0 may lie lower.", "At a charge of +1, it has 1 As at 1.77 Å, where Se had 1 As at 2.35 Å and 3 Ag at 2.61 to 2.75 Å (of which 3 Ag are now 3.33 to 3.69 Å away), and lies 0.8 Å off the site, and one Ag atom has moved 1.0 Å away from the defect's site. At a charge of −1, it has 3 Ag at 2.29 to 2.41 Å, where Se had 1 As at 2.35 Å and 3 Ag at 2.61 to 2.75 Å (of which 1 As is now 2.84 Å away), and lies 0.7 Å off the site.", "Formation energy, not settled: 0.95 eV with the Fermi level in mid-gap (0.61 eV at the valence-band top and 0.48 eV at the conduction-band bottom), under the conditions of growth that favour the defect most, with chemical potentials, counted from the elements at 0 K, of −2.96 eV for F and −0.05 eV for Se, in equilibrium with solid AgSe₂ (structure by analogy), solid Ag₃AsSe₃, solid AgAsSe₂ (structure by analogy) and solid AsF₃ from the Materials Project. These energies put the crystal 39 meV per atom above its competing phases of other formulas, so it is taken as level with them, which narrows the chemical potentials' range or fixes them.", "At a charge of 0 at least one starting structure didn't settle, or rearranged the whole cell, and is left out. It didn't settle on every site, so a lower one may have been missed.", "These further numbers aren't settled. A state at a charge of 0 isn't counted, since the whole cell rearranged. If it is counted, then by r²SCAN+rVV10's own states, at +1, 0 and −1, the metastable (0/−1) lies 0.01 eV above the valence-band top, and the uncounted state at a charge of 0 misses being stable by 0.39 eV.", "The remaining notes are on the crystal's structure and ground state.", "An estimate puts this formula's other structure higher. It rests on a stored DFT result in our DFT code's r²SCAN, shifted by a fit to the scale of our DFT code's r²SCAN+rVV10. Only the shift depends on a structure that a learned potential relaxed."], "on_the_method": {"known_error": "Twenty donors' levels were 0.15 eV from measured ones on average, but the seven deeper than 0.1 eV were 0.4 off and the worst 1.4; formation energies were 0.5 eV off for Schottky and Frenkel pairs, nearly all in halides, and a like calculation of neutral oxygen vacancies was 0.8 eV off."}}, "run_times": {"this_property": ["Our DFT code, r²SCAN single point, 2 runs (16 atoms): 28 s (36 k-points) and 65 s (120 k-points) on 4 vCPUs (AMD EPYC).", "Our DFT code, r²SCAN single point with band energies (16 atoms, 72 k-points, bands at 94 k-points): 37 s on 16 vCPUs (AMD EPYC).", "Our DFT code, r²SCAN single point with band energies (16 atoms, 72 k-points, bands at 11 k-points): 51 s on 4 vCPUs (AMD EPYC).", "Our DFT code, HSE06 single point with band energies (16 atoms, 54 k-points, bands at 2 k-points): 5.8 min on 16 vCPUs (AMD EPYC).", "Our DFT code, HSE06 single point (16 atoms, 54 k-points): 5.5 min on 16 vCPUs (AMD EPYC).", "Our DFT code, r²SCAN single point with band energies (16 atoms, 54 k-points, bands at 4 k-points): 28 s on 4 vCPUs (AMD EPYC).", "Our DFT code, r²SCAN DFPT permittivity and Born charges with their ground state (16 atoms, 36 k-points): 11 min on 16 vCPUs (AMD EPYC).", "Our DFT code, r²SCAN DFPT Γ-point phonons with their ground state (16 atoms, 36 k-points): 92 min on 16 vCPUs (AMD EPYC).", "pydefect, finite-size charge corrections, 12 runs: 2 to 3 s each on 4 vCPUs (AMD EPYC), summing to 25 s.", "Its runs, timed or not, include those on the perfect crystal, and any on an element, but not those behind its hull of competing phases."]}}